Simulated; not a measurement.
{"material": "amorphous Ge₃₈Si₁₄Se₃₃.₁S₁₄.₉", "family": "chalcogenide glasses", "design": {"Ge": 38, "As": 0, "Sb": 0, "Si": 14, "Ga": 0, "chalcogens": {"Se": 69, "S": 31}}, "nominal_atomic_percent": {"Ge": 38, "Si": 14, "Se": 33.12, "S": 14.88}, "method": "A learned potential (a NEP fitted to r²SCAN-D3) cooled 16 melts of about 400 atoms from 1400 K at 0.5 K/ps in LAMMPS. The melts were cooled under 0.1 GPa, which was then released. The densities and neighbours are the potential's, at 300 K, over the 16 that stayed amorphous. The mean coordination counts an atom's neighbours, which lie within 1.18 times the sum of the covalent radii. The neighbours are counted in the same way. The rest are means over small cells, which the potential quenched faster. r²SCAN-D3 in the DFT code relaxed the atoms without spin, in a cell whose volume the potential had set, and HSE06 was run on the result. A gap lies between a cell's highest filled and lowest empty levels at Γ. The gap without tail states leaves about four orbitals per hundred atoms out of each band. The formation energy is from the elements' crystals, with no correction. The quench is many orders of magnitude faster than any real melt's, and the glass has no hydrogen or pores, so a deposited film may be denser or lighter. This composition may crystallise or unmix when it is really melted. In tests r²SCAN-D3 lowered the potential's resting cells by 20 to 75 meV/atom, so the potential's structures are approximate.", "check_against_measurements": {"summary": "This method's density was compared with 44 bulk chalcogenide glasses. It was 5% low on average and 12% low at worst, and a change between any two was off by 4.4% (root mean square). Between like glasses of one series it did no better than keeping the volume of an atom constant. The error follows the composition, for a reason that is unchecked. Ge–As–Se glasses with at most 25% Ge and at least 60% Se were 6 to 10% too light and GeS₂ 12%, while selenides with 33 to 40% Ge were within 2%, glasses with Ga within about 3%, and tellurides 0 to 5% too light. The number density is the same quantity over the known mean mass, so it has the same errors. No deposited film was compared, and nor was any gap, formation energy or coordination number.", "properties": {"density": {"bar": "met", "least_change_taken_as_resolved": "13%"}, "number density": {"bar": "met", "least_change_taken_as_resolved": "13%"}}}, "density_g_per_cm3": {"mean": 3.797, "standard_error": 0.016}, "atoms_per_nm3": {"mean": 36.61, "standard_error": 0.151}, "mean_coordination": {"mean": 3.032, "standard_error": 0.003}, "formation_energy_ev_per_atom": {"mean": -0.191, "standard_error": 0.006}, "r2scan_gap_ev": {"mean": 0.658, "standard_error": 0.083}, "r2scan_gap_without_tail_states_ev": {"mean": 1.597, "standard_error": 0.034}, "hse06_gap_ev": {"mean": 0.953, "standard_error": 0.093}, "hse06_gap_without_tail_states_ev": {"mean": 1.994, "standard_error": 0.047}, "each_glass_density_g_per_cm3": [3.743, 3.787, 3.665, 3.837, 3.784, 3.804, 3.74, 3.854, 3.742, 3.761, 3.765, 3.799, 3.855, 3.924, 3.809, 3.881], "neighbours": {"Ge": {"Ge": {"number": 2.225, "distance_angstrom": 2.513}, "Si": {"number": 0.1, "distance_angstrom": 2.43}, "S": {"number": 0.249, "distance_angstrom": 2.354}, "Se": {"number": 1.169, "distance_angstrom": 2.494}}, "Si": {"Ge": {"number": 0.271, "distance_angstrom": 2.43}, "Si": {"number": 0.094, "distance_angstrom": 2.366}, "S": {"number": 1.526, "distance_angstrom": 2.141}, "Se": {"number": 2.116, "distance_angstrom": 2.296}}, "S": {"Ge": {"number": 0.637, "distance_angstrom": 2.354}, "Si": {"number": 1.436, "distance_angstrom": 2.141}}, "Se": {"Ge": {"number": 1.341, "distance_angstrom": 2.494}, "Si": {"number": 0.895, "distance_angstrom": 2.296}}}, "small_cells": {"asked": 6, "relaxed": 6, "with_hse06": 6, "whose_relaxation_ended_early": 0, "with_crystalline_order": 0}, "run_times": ["a learned potential's quench at 0.5 K/ps in LAMMPS, 4 melts to a run, 4 runs (399 to 401 atoms): 5,568 to 5,772 s each on 4 vCPUs (AMD EPYC).", "a learned potential's quench of 6 small cells in LAMMPS (79 atoms): 289 s on 4 vCPUs (AMD EPYC).", "r²SCAN-D3 relaxation, 6 runs (79 to 82 atoms): 164 to 443 s each on 16 vCPUs (AMD EPYC, Intel Xeon).", "r²SCAN-D3 single point, 6 runs (79 to 82 atoms): 8 to 26 s each on 16 vCPUs (AMD EPYC, Intel Xeon).", "HSE06 single point, 6 runs (79 to 82 atoms): 25 to 84 s each on 16 vCPUs (AMD EPYC, Intel Xeon)."]}